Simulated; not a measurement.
{"step": "NiO(Cp)* → NiO* + (Cp)*", "abbreviations": {"Cp": "cyclopentadienyl, C5H5"}, "face": "Ni(111)", "about": "Part of a network of reactions for the thermal atomic layer deposition of Ni on itself. The slab was cut from the crystal at rev-vdW-DF2's lattice (a = 3.497 Å), and is 6.1 Å thick, with its lowest 50% of atoms held. It's a magnet in rev-vdW-DF2, with up to 0.7 μB on an atom, and the learned potentials that proposed its structures take no spin. In rev-vdW-DF2's tests of this slab with Cl, CO and an adatom, a finer k-mesh than the energies' moved an energy of adsorption by up to 0.01 eV (0.8%), a wider cell (where the site was the same) by 0.007 eV (0.4%), and more held layers by 0.01 eV (0.6%), where the percentages are of those energies' mean size. r²SCAN+rVV10 makes the clean slab a stronger magnet than rev-vdW-DF2 does (0.81 μB an atom against 0.65), and can stand apart on it: counted from CH₄ and H₂, it puts a C atom 0.48 eV higher, against at most 0.13 on the pure metals without spin.", "method": "Plane-wave PAW DFT in our DFT code. rev-vdW-DF2 made the structures and vibrations, from starts that learned potentials proposed, and r²SCAN+rVV10, optB88-vdW and RPBE are single points on those structures. optB88-vdW is close kin to rev-vdW-DF2, so their agreement shows little, and RPBE has no dispersion, so it binds large fragments too weakly. A star marks what is adsorbed. Each fragment is alone in its cell on a clean face, where a film that grows is crowded and rough. Energies are electronic, with no zero-point energy unless they say so. The slab is Ni64, with its lowest 32 atoms held, in a cell of 0.85 nm² by 22.5 Å, with a dipole correction. Its k-mesh is 2×2 shifted for structures and 3×3 shifted for energies, which are extrapolated from a Gaussian smearing of 0.2 eV. Each energy had a search for lower electronic states. rev-vdW-DF2's also tested for a magnet, and the other methods have spin only where it found one. Wavenumbers are with the slab held still, so by the reduced mass the stretch of a bond to one of its atoms is too low, by up to about half where that atom is much the lighter. Reactants and products are each at their lowest found, and apart, from runs that aren't among those timed here. Atoms count as bonded within 1.22 times the sum of their covalent radii plus 0.1 Å, and hollows of different stacking aren't told apart.", "search": "The learned potential PET-MAD began 32 scans, and refined the lowest, which it also tried at 24 other places. Another learned potential climbed from 32 copies of the lowest tops. DFT tried 3 of the lowest paths, and a lower one may exist. Moves between sites and conformers are taken to be faster than the step. One calculator jumped between all these structures, which is the likely cause of any warning on its trajectory's energy.", "known_errors": ["Against 15 barriers of small molecules on Ru, Rh, Ir and NiAl, derived from measurements (three are those of functionals that match molecular beams, one of them RPBE), the mean absolute error was 0.41 eV (46% of the mean size) in rev-vdW-DF2, 0.50 (55%) in r²SCAN+rVV10, 0.35 (39%) in optB88-vdW and 0.16 (18%) in RPBE. On average rev-vdW-DF2 put the 7 from the gas 0.56 eV (77%) too low, the 5 splittings on the surface 0.29 eV (31%) too low and the 3 recombinations 0.28 eV (22%) too high. In rev-vdW-DF2, 29 differences between them of over 0.2 eV (0.87 on average) were 58% off, and 86% had the right sign. So rev-vdW-DF2 missed our pass mark (0.2 eV and 25%, with differences under 50% off and 85% right in sign). RPBE met it. Trends between faces are barely tested. No measured case had a halogen, a precursor or a large ligand, or was on Mo or a silicide.", "In all 26 whole reactions that were checked against tabulated enthalpies (of metal halides, carbonyls and RuO₄), all four methods put the way from the gaseous precursor to the film too far uphill, by a mean 1.6 to 1.9 eV a molecule (47% to 57% of the mean size). Their spread doesn't show this error, and how it's shared among the steps is unknown.", "A random 162 steps were searched again on PET-MAD alone, about three times as hard and from another seed. In rev-vdW-DF2 its top was over 0.1 eV lower (about 14% of a typical barrier) in 24, and that much higher in 11. Only 10 of the lower ones were converged saddles that lead to the products, and those were at most 0.5 eV lower.", "As a test of the program alone, VASP made r²SCAN+rVV10 single points on the same structures for 1099 steps of smaller fragments without spin. Its barriers differed from our DFT code's by a mean 0.004 eV (0.6% of their mean size), and by at most 0.03."], "outcome": "The top is a saddle that was converged on DFT's forces, with a negative curvature along its mode. DFT relaxations from its two sides gave the structures before and after it. Those could stop at 0.05 eV/Å, so either may be a shelf and no true minimum.", "top_above_the_reactants_eV": {"rev-vdW-DF2": 0.46, "r²SCAN+rVV10": 0.46, "optB88-vdW": 0.49, "RPBE": 0.62, "range": "0.16 eV, 32% of their mean size (0.03 eV without RPBE)"}, "reaction_energy_eV": {"rev-vdW-DF2": 0.22, "r²SCAN+rVV10": 0.17, "optB88-vdW": 0.24, "RPBE": 0.27, "range": "0.10 eV, 44% of their mean size (0.07 eV without RPBE)", "signs": "agree"}, "rates": {"about": "By transition-state theory, at kT/h over the highest in free energy of the top and the two sides, with no tunnelling, diffusion or count of equivalent paths. Where two fragments meet, a constant is per site, and is to be multiplied by both coverages. The adsorbate's atoms vibrate harmonically on a rigid slab, with imaginary modes and those under 50 cm⁻¹ raised to that, which understates the entropy of what is loosely bound.", "°C": [200, 300, 400], "forward": {"rev-vdW-DF2_zero_point_change_to_the_top_eV": -0.02, "rev-vdW-DF2_prefactor_over_the_top_at_300_°C_per_s": "8.2e+12", "log10_rate_constant_per_s": {"rev-vdW-DF2": [8.2, 9.0, 9.6], "r²SCAN+rVV10": [8.2, 9.1, 9.7], "optB88-vdW": [7.9, 8.8, 9.4], "RPBE": [6.5, 7.6, 8.4], "range": [1.7, 1.5, 1.3], "range_without_RPBE": [0.3, 0.3, 0.3]}}, "backward": {"rev-vdW-DF2_zero_point_change_to_the_top_eV": -0.03, "rev-vdW-DF2_prefactor_over_the_top_at_300_°C_per_s": "1.8e+12", "log10_rate_constant_per_s": {"rev-vdW-DF2": [10.0, 10.4, 10.7], "r²SCAN+rVV10": [9.5, 10.0, 10.4], "optB88-vdW": [10.0, 10.4, 10.7], "RPBE": [8.8, 9.5, 9.9], "range": [1.2, 0.9, 0.8], "range_without_RPBE": [0.5, 0.4, 0.3]}}}, "in_rev-vdW-DF2": {"apart": {"NiO(Cp)*": "Ni to 3 Ni; C to 1 Ni (×2); C to 2 Ni; O to 3 Ni", "NiO*": "Ni to 3 Ni; O to 3 Ni", "(Cp)*": "C to 1 Ni (×5)"}, "along_the_path": {"before": {"eV_against_the_top_on_the_structures_mesh": -0.39, "parting_Ni1–C8_Å": 2.02, "bonded": "Ni to 3 Ni; C to 1 Ni (×5); O to 3 Ni"}, "top": {"eV_against_the_top_on_the_structures_mesh": 0.0, "parting_Ni1–C8_Å": 2.97, "bonded": "Ni to 4 Ni; C to 1 Ni (×5); O to 3 Ni"}, "after": {"eV_against_the_top_on_the_structures_mesh": -0.14, "parting_Ni1–C8_Å": 4.03, "bonded": "Ni to 4 Ni; C to 1 Ni (×5); O to 3 Ni"}}, "at_the_top": {"bonds_to_the_slab_Å": {"Ni1–Ni(s)": [2.28, 2.3, 2.59, 2.77], "C2–Ni(s)": [2.07], "C4–Ni(s)": [2.16], "C6–Ni(s)": [1.98], "C8–Ni(s)": [2.05], "C10–Ni(s)": [2.06], "O12–Ni(s)": [1.89, 1.94, 1.99]}, "own_bonds_Å": {"C2–C4": 1.46, "C4–C6": 1.46, "C6–C8": 1.47, "C2–C10": 1.44, "C8–C10": 1.46, "Ni1–O12": 1.84}, "bader_charge_e": -0.94, "bader_charges_e": {"Ni1": 0.34, "C2": -0.12, "C4": -0.14, "C6": -0.12, "C8": -0.12, "C10": -0.12, "O12": -0.94}, "work_function_eV": {"clean": 5.33, "with_it": 4.15}, "d_band_centre_of_the_bonded_atoms_when_clean_eV": -1.46, "moment_of_the_cell_μB": {"clean": 41.45, "with_it": 40.52}, "largest_move_of_a_slab_atom_Å": 0.26, "wavenumbers_cm-1": "48i 64 84 113 138 199 274 285 306 348 397 448 543 557 692 699 750 758 783 844 874 913 923 977 1004 1021 1200 1239 1266 1316 1325 2884 3035 3070 3071 3081", "structure_Å": "Ni1 0.00 0.00 1.81; C2 -4.89 1.54 2.01; H3 -5.89 1.24 2.35; C4 -4.44 2.93 1.97; H5 -5.03 3.75 2.38; C6 -2.98 2.92 2.05; H7 -2.42 3.73 2.52; C8 -2.53 1.52 2.10; H9 -1.69 1.26 2.78; C10 -3.73 0.68 2.07; H11 -3.75 -0.35 2.42; O12 1.75 0.32 1.32; Ni(s) -1.78 1.06 0.26; Ni(s) -0.64 -1.16 -0.05; Ni(s) 0.68 1.17 -0.06; Ni(s) 1.88 -1.12 0.11; Ni(s) -4.32 0.96 0.11; Ni(s) -5.47 3.20 0.09; Ni(s) -3.01 3.23 0.09; Ni(s) 3.12 1.05 0.07"}}, "run_times": ["a search for a fragment's poses with the learned potential PET-MAD (76 atoms): 540 s on 16 vCPUs (Intel Xeon).", "a search for a step's saddles with the learned potential PET-MAD (76 atoms): 1,364 s on 16 vCPUs (Intel Xeon).", "rev-vdW-DF2 search for a saddle and its ends in our DFT code, with the learned potential PET-MAD choosing the steps (76 atoms): 5,720 s on 16 vCPUs (Intel Xeon).", "rev-vdW-DF2 relaxation of a slab in our DFT code (64 atoms): 78 s on 16 vCPUs (AMD EPYC).", "rev-vdW-DF2 single point on a slab in our DFT code, with a search for lower electronic states, 3 runs (64 to 76 atoms): 145 to 207 s each on 16 vCPUs (AMD EPYC, Intel Xeon).", "r²SCAN+rVV10 single point on a slab in our DFT code, with a search for lower electronic states, 2 runs (64 to 76 atoms): 496 to 550 s each on 16 vCPUs (AMD EPYC, Intel Xeon).", "optB88-vdW single point on a slab in our DFT code, with a search for lower electronic states, 2 runs (64 to 76 atoms): 158 to 210 s each on 16 vCPUs (AMD EPYC).", "RPBE single point on a slab in our DFT code, with a search for lower electronic states, 2 runs (64 to 76 atoms): 127 to 316 s each on 16 vCPUs (AMD EPYC, Intel Xeon).", "searches for saddles and their ends with a learned potential, and not DFT (76 atoms): 10 s on one shared H100.", "rev-vdW-DF2 force constants of an adsorbate by finite differences in our DFT code, 2 runs (76 atoms): 633 to 3,306 s each on 16 vCPUs (AMD EPYC, Intel Xeon)."]}